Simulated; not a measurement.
{"formula": "NiS2", "space_group": "Pa-3", "property": "the elastic constants, and the bulk, shear and Young's moduli, in a hybrid", "method": {"name": "small strains in a hybrid, starting from the crystal as relaxed in PBE0", "program": "dft", "run_in": "PBE0", "as_run": ["The DFT code strained the relaxed crystal in PBE0. Its stresses aren't corrected for its coarse k-mesh, since r²SCAN may not hold this insulator's state."], "in_general": "The crystal is strained slightly along each independent direction, in the hybrid that relaxed it and its own magnetic order. Each cell's atoms are relaxed on a coarse k-mesh, and r²SCAN's change of stress on a fine one corrects for that, except in a magnetic or correlated insulator, or where a strain nearly closes r²SCAN's gap. The moduli are Hill's means at 0 K. The DFT code relaxes the crystal and each strained cell's atoms, and gives the stresses. Our own scripts combine them and fit the constants."}, "notes": ["The DFT code strained the relaxed crystal in PBE0. Its stresses aren't corrected for its coarse k-mesh, since r²SCAN may not hold this insulator's state."], "structure": {"cell": {"a": 5.742}, "sites": [["Ni", "4a", 0, 0, 0], ["S", "8c", 0.3965, 0.3965, 0.3965]], "relaxed_in": "PBE0", "starting_structure": "a measured one from the Crystallography Open Database"}, "values": {"bulk_modulus_in_GPa": 89, "shear_modulus_in_GPa": 67, "Young's_modulus_in_GPa": 161}, "notes_on_the_results": {"notes": ["Elastic constants in GPa (atoms relaxed under strains of about 1%, averaged over magnetic domains): C₁₁ = 180, C₁₂ = 43.7, C₄₄ = 66.7.", "A polycrystal, by Hill's mean: bulk modulus 89.1 GPa, shear modulus 67.3 GPa, Young's modulus 161 GPa, Poisson's ratio 0.20."]}, "run_times": {"this_calculation": ["PBE0 relaxation in a fixed cell for the elastic constants, 5 runs (24 atoms, 3×3×3 k-mesh, spin-polarised): from 8.1 min (2 steps) to 49 min (6 steps) on 16 vCPUs, summing to 2.3 h."]}}